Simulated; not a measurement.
{"formula": "MnSe", "space_group": "P6_3/mmc", "property": "altermagnetism and spin splitting", "method": {"name": "r²SCAN", "program": "dft", "known_error": "Its classing of a given order agreed with a second analysis for all 137 antiferromagnets in our tests, and r²SCAN overstated the largest splitting by 40% in the one metal that we set against photoemission (Yang et al., arXiv:2405.12575)."}, "notes": ["In the calculated order, spins are opposed in all of the Mn–Mn pairs at 3.14 Å and in none at 3.81 Å. The real crystal's pattern can be another.", "A mean splitting is over a k-mesh with points where symmetry allows no splitting, which in our tests made it typically 5% too low, and can hide most of a small one.", "The remaining notes are on the crystal's structure and ground state.", "A real form can lie above another if it is made at high pressure or temperature. DFT can also misrank two forms, as r²SCAN puts rutile above anatase, and hcp Co above bcc.", "The competing phase MnSe in space group F-43m has its ions in tetrahedra, and isn't the usual form, which is rock salt.", "r²SCAN can choose the wrong magnetic order, or give one to a crystal that really has none."], "caution": "The crystal's structure or ground state is in some doubt; see the notes after the results.", "structure": {"cell": {"a": 3.812, "c": 6.272}, "sites": [["Mn", "2a", 0, 0, 0], ["Se", "2c", "1/3", "2/3", 0.25]], "relaxed_in": "r²SCAN", "starting_structure": "a calculated one from the Materials Project"}, "values": {"is_altermagnet": true, "largest_spin_moment_within_a_sphere_μB": 4.33, "wave_type": "g", "mean_splitting_in_the_top_1_eV_of_filled_states_eV": 0.218, "mean_splitting_in_the_bottom_1_eV_of_empty_states_eV": 0.035, "largest_splitting_in_those_filled_states_eV": 1.107, "is_clearly_below_other_sorts_of_order": true, "best_other_order_less_best_altermagnet_meV_per_magnetic_atom": 51}, "ground_state": {"method": "r²SCAN", "program": "dft", "energy_above_hull_meV_per_atom": 14, "magnetic_order": "antiferromagnetic"}, "notes_on_the_results": {"notes": ["It is an altermagnet, of g-wave type. No translation or inversion takes one spin's atoms to the other's, but a sixfold screw rotation does. So the two spins' bands are split, with a sign that changes across four surfaces through Γ. Of the orders that were searched, the best that isn't an altermagnet lies 51 meV per Mn higher. That compares the best order of each sort on the structure and k-points of the search's rougher runs, and so leaves out what each gains by relaxing. An order that alternates from cell to cell is no altermagnet. For each of the 3 distinct ways to double the cell, the one that is most like this order was also run, with no atom moved from this order's own relaxed structure. The lowest of those, which alternates across the (100) planes, lies 61 meV per Mn higher. The energy that is given for the best other order counts the lowest of the doubled cells too.", "The splittings leave out spin–orbit coupling, and are between each band and the same band of the other spin at its k-point. The largest splitting found in the top 1 eV of the filled states is 1.11 eV, between −1.70 and −0.60 eV from the valence top, at a point near k = (0.27, 0, 0.29). Bands are paired in order of energy, which understates a splitting where they cross. Here k is in the reciprocal axes of the conventional cell.", "The remaining notes are on the crystal's structure and ground state.", "The crystal lies 14 meV per atom above another structure of this formula, a measured one (COD 1010117) in space group F-43m.", "Without a U, the gap in r²SCAN of a compound with moments on an open d shell can be several times too narrow."]}, "run_times": {"this_property": ["r²SCAN single point, 4 runs (spin-polarised): from 11 s (4 atoms, 8×8×8 k-mesh) to 18 s (8 atoms, 256 k-points) on 4 vCPUs (AMD EPYC), summing to 60 s."]}}